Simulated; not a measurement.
{"formula": "GdRh2B2C", "space_group": "I4/mmm", "property": "phonon-limited electrical resistivity", "method": {"name": "Harmonic phonons and their coupling to each spin's electrons by linear response in PBEsol, without spin–orbit coupling, and then the Boltzmann equation with the spins held in the ground state's order, whose result our own script scales to the converged plasma energies", "program": "dft", "known_error": "It leaves out magnons and disorder of the spins, and in our tests it gave 0.24 to 0.79 times the measured resistivities of seven magnets that are ordered at 300 K, and Fe's current a polarisation of 21%, against 77% measured in a film (arXiv:2412.20531), but no crystal in those tests has f electrons among its bands."}, "notes": ["The mesh of phonons stands for a supercell 11 Å wide.", "The resistivity that is given without an axis is the inverse of the conductivity's mean over directions, any mean free path is a mean too, and each plasma energy a root mean square.", "Magnons and disorder of the spins are left out. They add to the resistivity and mix the two spins' currents, the more so the nearer the ordering temperature is, which isn't calculated here. PBEsol treats the f electrons of Gd as ordinary band electrons, which is wrong where they are nearly localised.", "A magnet's phonons are interpolated plainly, with no correction from the mesh for the Fermi surface, which can put λ a fifth or more off.", "These numbers are for spins that are held in order, which can itself make directions differ. If the real crystal orders only below 300 K, or not at all, then at 300 K its current isn't polarised, and any disordered moments may scatter more than the phonons do.", "It's in PBEsol since we don't run r²SCAN's linear response on magnets.", "The remaining notes are on the crystal's structure and ground state.", "r²SCAN can choose the wrong magnetic order in a metal."], "caution": "Some of these results are doubtful; see the notes after them.", "values": {"resistivity_300K_microohm_cm": 18, "resistivity_by_axis_300K_microohm_cm": {"a": 17, "c": 22}, "current_weighted_mean_free_path_300K_nm": 8.1, "currents_spin_polarisation_towards_the_majority_percent": 8, "largest_size_of_that_polarisation_along_any_direction_percent": 28, "carriers_by_spin": {"majority": {"plasma_energy_eV": 3.4, "states_at_fermi_level_per_eV_per_atom": 0.19, "electron_phonon_coupling_lambda": 0.39, "transport_electron_phonon_coupling": 0.39}, "minority": {"plasma_energy_eV": 3.0, "states_at_fermi_level_per_eV_per_atom": 0.2, "electron_phonon_coupling_lambda": 0.35, "transport_electron_phonon_coupling": 0.37}}}, "structure": {"cell": {"a": 3.79, "c": 10.323}, "sites": [["Gd", "2a", 0, 0, 0], ["Rh", "4d", 0, 0.5, 0.25], ["B", "4e", 0, 0, 0.3552], ["C", "2b", 0, 0, 0.5]], "relaxed_in": "r²SCAN", "starting_structure": "a calculated one from the Materials Project"}, "ground_state": {"method": "r²SCAN", "program": "dft", "energy_above_hull_meV_per_atom": 0, "magnetic_order": "ferromagnetic", "kind_of_order_is_decided_in_this_method": false}, "notes_on_the_results": {"notes": ["The values aren't for the structure given, but for the one to which it relaxes again in PBEsol, where its volume is 1.8% smaller. The moments within its atoms' spheres are 2% below the ground state's, and its net moment is 6.93 μB per formula unit, against the ground state's 6.98.", "The current is shared between the spins by Ziman's formula, as if only phonons scattered, and no collision flipped a spin. Its polarisation is then +8% in the mean over directions, and runs from 0% to +28% with the direction.", "Any mean free path isn't scaled to the converged plasma energies, and its convergence wasn't checked. With an eighth of the points on the mesh for the Fermi surface, the resistivity differs by up to 3%. For any spin that carries much of the current, the full mesh's density of states is within 3% of the converged one. The phonons' own mesh wasn't refined. The phonons were calculated directly at none of the wavevectors that would double the primitive cell, so an instability there could be missed.", "The remaining notes are on the crystal's structure and ground state.", "The magnetic order is undecided, since the lowest states are too close to rank with confidence."]}, "run_times": {"this_property": ["PBEsol single point, 2 runs (6 atoms, spin-polarised): 7 s (147 k-points) and 18 s (1,200 k-points) on 4 vCPUs (AMD EPYC).", "PBEsol relaxation (6 atoms, 512 k-points, spin-polarised, 7 steps): 16 s on 4 vCPUs (AMD EPYC).", "PBEsol DFPT electron–phonon coupling with its ground state and Boltzmann resistivity (6 atoms, 9×9×9 k-mesh, 3×3×3 q-mesh, 22×22×22 fine k- and q-mesh, spin-polarised): 17 min on 60 vCPUs (Intel Xeon).", "Together these used 17 vCPU-hours."]}}